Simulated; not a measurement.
{"material": "VP₄ on β-Ga₂O₃(100)", "family": "contacts to zinc oxide and gallium oxide", "design": {"semiconductor": "beta-Ga2O3", "face": "(100)", "contact": "VP4"}, "name": "VP₄ on β-Ga₂O₃(100)", "semiconductor": "beta-Ga2O3", "semiconductor_face": "(100)", "contact": "VP4", "contact_structure": "relaxed from COD 1536132", "contact_space_group": "C2/c", "spin": "none, so any magnetic order is left out", "terminating_element": null, "segregated_element": null, "method": "Periodic cells of alternating semiconductor and contact, each with two interfaces and its own orientation of the contact, which takes the strain. The learned potential PET-MAD chose each cell's endings and arrangement. The DFT code then relaxed all but the semiconductor's middle in r²SCAN (PAW, 480 eV). A barrier joins r²SCAN's Fermi level to the bulk's HSE06 band edges through the electrostatic potential in that middle. It and the interface energy are means of the cell's two interfaces. The interface energy is against the bulk semiconductor and the strained contact, whose strain energy is the learned potential's, at the chemical potentials given, which are in the middle of any range that is left free, and against the pure element for any added atoms. That with no reservoir has each cell at the potentials that favour it least, of those that the two crystals allow. A relaxation has settled once its forces are under 0.12 eV/Å and the next step promises under 0.03 eV, or once they are under 0.35 eV/Å and two steps have gained under 0.03 eV.", "check_against_measurements": {"summary": "This method failed its comparison with measurements on such contacts. Against published electron barriers of 28 contacts on ZnO and β-Ga₂O₃, it was 0.57 eV off (root mean square), and 0.28 eV too low on average. The difference between two contacts was 0.75 eV off, which is worse than the 0.25 eV of predicting none, as it makes barriers vary with the metal far more than measured ones do. Compounds and interface energies are unchecked. That comparison came before the search was made to favour stoichiometric faces, and a rerun of most of its cases was still worse than predicting none. The calculated gaps of ZnO and β-Ga₂O₃ are only 2.50 and 4.19 eV, against a measured 3.35 (as quoted in Allen's thesis, University of Canterbury, 2008) and 4.88 (as quoted by Mock et al., Physical Review B 96, 245205, 2017), so hole barriers are probably too low. So these values are this method's, and aren't known to be a real contact's.", "properties": {}}, "notes": ["every interface is clean and at 0 K; the search lets the outer 3 to 4 Å of each crystal mix, which for a reactive metal can take up most or all of the contact, as that may be only 11 Å thick", "the search is short and can miss the lowest arrangement, and the barriers have no image lowering or band bending", "the k-mesh is shifted to leave out the zone's centre, so states at a band's very edge aren't sampled; a negative barrier means that the Fermi level lies in the band, and its size is rough", "in choosing the cells, any more or less O than a stoichiometric face has was priced at whichever end of the semiconductor's range of chemical potentials favours it least"], "caution": "Some of these results are doubtful; see the notes after them.", "electron_barrier_eV": 1.43, "hole_barrier_eV": 2.76, "hse06_band_gap_eV": 4.19, "interface_energy_J_per_m2": 1.51, "interface_energy_with_no_reservoir_J_per_m2": 1.72, "values_are": "means over the cells", "cells_without_a_result": 0, "barrier_standard_error_eV": 0.2, "barrier_standard_error_is": "from the difference between a cell's two interfaces", "chemical_potentials_against_the_elements_eV": {"Ga": -2.61, "O": -1.74, "V": -1.02, "P": -0.25}, "cells": [{"contact_face": "(110)", "contact_strains_percent": [5.8, -5.1], "area_angstrom2": 70.6, "formula": "Ga64O96P54V12", "electron_barrier_eV": 1.64, "hole_barrier_eV": 2.54, "interface_energy_J_per_m2": 1.45, "k_mesh": [4, 2, 1], "largest_force_eV_per_angstrom": 0.075, "relaxation_settled": true, "thickest_mixed_layer_angstrom": 0.0, "contact_atoms": 66, "contact_atoms_over_3.6_angstrom_from_the_semiconductors": 56, "structure_from_the_learned_potential": {"lattice_angstrom": [[-6.077, 0.0, 0.0], [-3.038, -11.616, 0.0], [-0.959, 5.565, 41.264]], "species": ["P", "V", "V", "P", "V", "V", "P", "P", "P", "P", "P", "P", "P", "P", "P", "P", "P", "O", "O", "O", "O", "O", "O", "O", "O", "Ga", "Ga", "Ga", "Ga", "Ga", "Ga", "Ga", "Ga", "O", "O", "O", "O", "O", "O", "O", "O", "Ga", "Ga", "Ga", "Ga", "Ga", "Ga", "Ga", "Ga", "O", "O", "O", "O", "O", "O", "O", "O", "O", "O", "O", "O", "O", "O", "O", "O", "Ga", "Ga", "Ga", "Ga", "Ga", "Ga", "Ga", "Ga", "O", "O", "O", "O", "O", "O", "O", "O", "Ga", "Ga", "Ga", "Ga", "Ga", "Ga", "Ga", "Ga", "O", "O", "O", "O", "O", "O", "O", "O", "O", "O", "O", "O", "O", "O", "O", "O", "Ga", "Ga", "Ga", "Ga", "Ga", "Ga", "Ga", "Ga", "O", "O", "O", "O", "O", "O", "O", "O", "Ga", "Ga", "Ga", "Ga", "Ga", "Ga", "Ga", "Ga", "O", "O", "O", "O", "O", "O", "O", "O", "O", "O", "O", "O", "O", "O", "O", "O", "Ga", "Ga", "Ga", "Ga", "Ga", "Ga", "Ga", "Ga", "O", "O", "O", "O", "O", "O", "O", "O", "Ga", "Ga", "Ga", "Ga", "Ga", "Ga", "Ga", "Ga", "O", "O", "O", "O", "O", "O", "O", "O", "P", "P", "P", "P", "P", "P", "P", "P", "P", "P", "P", "V", "V", "P", "V", "V", "P", "P", "P", "P", "P", "P", "P", "P", "P", "P", "P", "P", "P", "V", "V", "P", "P", "P", "P", "V", "V", "P", "P", "P", "P", "P", "P", "P", "P", "P", "P", "P", "P"], "cartesian_positions_angstrom": [[-1.935, -3.917, -16.46], [-3.707, -0.575, -16.436], [-5.282, -6.365, -16.333], [-3.592, -9.741, -16.277], [-7.351, -9.219, -15.914], [-5.691, -3.402, -15.875], [-2.927, -5.817, -15.769], [-1.381, -0.124, -15.799], [-3.426, -2.726, -15.362], [-5.068, -8.513, -15.206], [-6.173, -5.246, -14.595], [-7.504, -11.212, -14.493], [-0.509, -0.199, -13.765], [-6.543, -9.337, -13.734], [-2.082, -5.426, -13.674], [-6.418, -2.455, -13.742], [-2.45, -3.155, -13.427], [-4.552, -4.138, -11.003], [-1.489, -4.156, -10.994], [-4.556, -1.574, -10.977], [-4.556, -7.412, -10.97], [-7.622, -9.939, -10.974], [-4.56, -9.921, -10.948], [-7.597, -7.425, -10.939], [-1.518, -1.588, -10.921], [-6.058, -2.858, -10.789], [-3.047, -2.855, -10.786], [-6.08, -8.675, -10.709], [-3.049, -8.67, -10.676], [-4.551, -5.76, -10.084], [-7.602, -11.571, -10.059], [-1.508, -5.776, -10.058], [-4.56, -11.56, -10.05], [-3.036, -5.757, -9.023], [-6.063, -5.761, -9.018], [-6.085, -11.543, -9.011], [-3.038, -11.545, -9.004], [-6.068, -2.901, -8.863], [-3.039, -2.904, -8.864], [-6.079, -8.699, -8.81], [-3.042, -8.696, -8.793], [-1.515, -2.866, -7.841], [-4.554, -2.867, -7.829], [-7.594, -8.669, -7.777], [-4.565, -8.669, -7.775], [-3.038, -5.848, -7.061], [-6.073, -5.847, -7.058], [-3.04, -0.056, -7.056], [-6.077, -0.058, -7.054], [-1.52, -1.257, -6.97], [-4.557, -1.257, -6.962], [-7.593, -7.047, -6.947], [-4.557, -7.051, -6.938], [-1.517, -4.458, -6.879], [-4.554, -4.459, -6.873], [-4.56, -10.277, -6.86], [-7.596, -10.276, -6.858], [-3.039, -11.461, -5.046], [-6.076, -11.461, -5.045], [-6.076, -5.646, -5.043], [-3.036, -5.647, -5.044], [-3.038, -8.846, -4.931], [-6.076, -8.846, -4.931], [-6.076, -3.038, -4.931], [-3.038, -3.038, -4.931], [-7.596, -10.055, -4.864], [-4.557, -10.055, -4.864], [-4.557, -4.247, -4.864], [-1.519, -4.247, -4.864], [-6.076, -1.428, -4.054], [-3.038, -1.428, -4.054], [-6.076, -7.236, -4.054], [-3.038, -7.236, -4.054], [-4.557, -1.385, -3.02], [-1.519, -1.385, -3.02], [-4.557, -7.193, -3.02], [-7.596, -7.193, -3.02], [-7.596, -10.19, -2.931], [-4.557, -10.19, -2.931], [-4.557, -4.382, -2.931], [-1.519, -4.382, -2.931], [-6.076, -10.147, -1.897], [-3.038, -10.147, -1.897], [-3.038, -4.339, -1.897], [-6.076, -4.339, -1.897], [-4.557, -1.52, -1.087], [-1.519, -1.52, -1.087], [-4.557, -7.328, -1.087], [-7.596, -7.328, -1.087], [-3.038, -2.729, -1.02], [-6.076, -2.729, -1.02], [-3.038, -8.537, -1.02], [-6.076, -8.537, -1.02], [-3.038, -0.118, -0.913], [-6.076, -0.118, -0.913], [-3.038, -5.926, -0.913], [-6.076, -5.926, -0.913], [-4.557, -1.303, 0.913], [-1.519, -1.303, 0.913], [-4.557, -7.111, 0.913], [-7.596, -7.111, 0.913], [-7.596, -10.308, 1.02], [-4.557, -10.308, 1.02], [-4.557, -4.5, 1.02], [-1.519, -4.5, 1.02], [-6.076, -11.517, 1.087], [-3.038, -11.517, 1.087], [-3.038, -5.709, 1.087], [-6.076, -5.709, 1.087], [-4.557, -2.89, 1.897], [-1.519, -2.89, 1.897], [-4.557, -8.698, 1.897], [-7.596, -8.698, 1.897], [-3.038, -2.847, 2.931], [-6.076, -2.847, 2.931], [-3.038, -8.655, 2.931], [-6.076, -8.655, 2.931], [-3.038, -0.036, 3.02], [-6.076, -0.036, 3.02], [-3.038, -5.844, 3.02], [-6.076, -5.844, 3.02], [-4.557, -11.61, 4.054], [-7.596, -11.61, 4.054], [-1.519, -5.802, 4.054], [-4.557, -5.802, 4.054], [-3.038, -2.982, 4.864], [-6.076, -2.982, 4.864], [-3.038, -8.79, 4.864], [-6.076, -8.79, 4.864], [-1.519, -4.192, 4.931], [-4.557, -4.192, 4.931], [-7.596, -10.0, 4.931], [-4.557, -10.0, 4.931], [-1.521, -1.583, 5.045], [-4.557, -1.584, 5.044], [-7.596, -7.385, 5.046], [-4.556, -7.385, 5.047], [-6.075, -8.569, 6.859], [-3.035, -8.568, 6.86], [-6.079, -2.77, 6.875], [-3.04, -2.771, 6.88], [-6.078, -0.179, 6.94], [-3.041, -0.182, 6.948], [-6.077, -5.972, 6.965], [-3.038, -5.972, 6.974], [-4.558, -7.171, 7.054], [-7.595, -7.172, 7.056], [-4.562, -1.382, 7.058], [-1.521, -1.38, 7.06], [-3.028, -10.176, 7.775], [-6.075, -10.176, 7.776], [-6.077, -4.361, 7.832], [-3.04, -4.363, 7.843], [-4.551, -10.151, 8.793], [-7.59, -10.147, 8.808], [-1.516, -4.326, 8.866], [-4.564, -4.329, 8.866], [-4.557, -7.302, 9.005], [-7.587, -7.304, 9.011], [-4.571, -1.47, 9.017], [-1.521, -1.474, 9.023], [-3.035, -7.284, 10.051], [-3.049, -1.453, 10.059], [-6.069, -7.274, 10.061], [-6.082, -1.469, 10.084], [-4.547, -10.174, 10.677], [-7.594, -10.17, 10.707], [-1.511, -4.373, 10.787], [-4.575, -4.372, 10.792], [-3.037, -5.643, 10.925], [-6.075, -11.419, 10.939], [-3.036, -8.925, 10.948], [-6.052, -8.907, 10.975], [-3.039, -11.434, 10.97], [-3.068, -3.072, 10.993], [-6.076, -5.655, 10.979], [-6.082, -3.092, 11.002], [-2.103, -4.061, 13.428], [-4.213, -4.762, 13.732], [-2.47, -1.79, 13.678], [-7.119, -9.502, 13.738], [-4.038, -7.016, 13.764], [-6.157, -7.623, 14.492], [-4.462, -1.972, 14.594], [-8.599, -10.325, 15.21], [-7.2, -4.496, 15.36], [-3.166, -7.091, 15.799], [-1.623, -1.408, 15.77], [-4.937, -3.816, 15.875], [-6.311, -9.615, 15.919], [-3.992, -9.09, 16.277], [-5.345, -0.856, 16.338], [-6.918, -6.643, 16.435], [-2.613, -3.306, 16.462], [-4.687, -5.97, 16.979], [-3.097, -0.184, 16.902], [-7.158, -8.628, 17.791], [-5.66, -2.829, 17.806], [-1.638, -5.588, 18.386], [-3.141, -11.415, 18.324], [-3.2, -9.177, 18.364], [-1.708, -3.357, 18.452], [-3.778, -6.125, 18.988], [-2.229, -0.355, 18.948], [-6.251, -8.813, 19.785], [-4.753, -2.996, 19.824], [-4.017, -8.117, 20.32], [-2.518, -2.287, 20.376], [-6.828, -5.652, 20.415], [-8.335, -11.474, 20.371], [-7.795, -7.618, 20.851], [-6.291, -1.796, 20.895], [-4.53, -5.153, 20.945], [-6.032, -10.984, 20.889], [-2.295, -4.458, 21.482], [-3.794, -10.276, 21.444], [-4.77, -7.146, 22.278], [-3.283, -1.301, 22.318], [-5.346, -4.093, 22.902], [-6.84, -9.916, 22.815], [-6.908, -7.684, 22.879], [-5.408, -1.855, 22.942], [-1.39, -4.642, 23.479], [-2.888, -10.444, 23.46], [-3.86, -7.299, 24.287], [-2.41, -1.471, 24.362]]}, "structure_relaxed_in_r2scan": {"lattice_angstrom": [[-6.077, 0.0, 0.0], [-3.038, -11.616, 0.0], [-0.997, 5.529, 41.275]], "species": ["P", "V", "V", "P", "V", "V", "P", "P", "P", "P", "P", "P", "P", "P", "P", "P", "P", "O", "O", "O", "O", "O", "O", "O", "O", "Ga", "Ga", "Ga", "Ga", "Ga", "Ga", "Ga", "Ga", "O", "O", "O", "O", "O", "O", "O", "O", "Ga", "Ga", "Ga", "Ga", "Ga", "Ga", "Ga", "Ga", "O", "O", "O", "O", "O", "O", "O", "O", "O", "O", "O", "O", "O", "O", "O", "O", "Ga", "Ga", "Ga", "Ga", "Ga", "Ga", "Ga", "Ga", "O", "O", "O", "O", "O", "O", "O", "O", "Ga", "Ga", "Ga", "Ga", "Ga", "Ga", "Ga", "Ga", "O", "O", "O", "O", "O", "O", "O", "O", "O", "O", "O", "O", "O", "O", "O", "O", "Ga", "Ga", "Ga", "Ga", "Ga", "Ga", "Ga", "Ga", "O", "O", "O", "O", "O", "O", "O", "O", "Ga", "Ga", "Ga", "Ga", "Ga", "Ga", "Ga", "Ga", "O", "O", "O", "O", "O", "O", "O", "O", "O", "O", "O", "O", "O", "O", "O", "O", "Ga", "Ga", "Ga", "Ga", "Ga", "Ga", "Ga", "Ga", "O", "O", "O", "O", "O", "O", "O", "O", "Ga", "Ga", "Ga", "Ga", "Ga", "Ga", "Ga", "Ga", "O", "O", "O", "O", "O", "O", "O", "O", "P", "P", "P", "P", "P", "P", "P", "P", "P", "P", "P", "V", "V", "P", "V", "V", "P", "P", "P", "P", "P", "P", "P", "P", "P", "P", "P", "P", "P", "V", "V", "P", "P", "P", "P", "V", "V", "P", "P", "P", "P", "P", "P", "P", "P", "P", "P", "P", "P"], "cartesian_positions_angstrom": [[-1.946, -3.92, -16.498], [-3.664, -0.487, -16.466], [-5.253, -6.347, -16.341], [-3.568, -9.734, -16.28], [-7.339, -9.27, -15.914], [-5.663, -3.494, -15.832], [-2.908, -5.808, -15.842], [-1.331, -0.128, -15.823], [-3.408, -2.684, -15.408], [-5.041, -8.488, -15.177], [-6.184, -5.298, -14.563], [-7.515, -11.208, -14.517], [-0.511, -0.222, -13.764], [-6.523, -9.337, -13.734], [-2.141, -5.447, -13.712], [-6.406, -2.471, -13.768], [-2.449, -3.152, -13.468], [-4.554, -4.136, -10.992], [-1.495, -4.154, -10.979], [-4.559, -1.58, -10.962], [-4.56, -7.413, -10.955], [-7.628, -9.938, -10.952], [-4.565, -9.926, -10.937], [-7.6, -7.423, -10.932], [-1.521, -1.594, -10.912], [-6.062, -2.861, -10.781], [-3.047, -2.857, -10.777], [-6.084, -8.678, -10.708], [-3.053, -8.671, -10.676], [-4.555, -5.76, -10.08], [-7.606, -11.574, -10.053], [-1.512, -5.775, -10.053], [-4.565, -11.566, -10.046], [-3.04, -5.756, -9.014], [-6.066, -5.759, -9.009], [-6.088, -11.548, -9.001], [-3.044, -11.551, -8.996], [-6.071, -2.899, -8.859], [-3.04, -2.902, -8.86], [-6.083, -8.699, -8.808], [-3.045, -8.694, -8.791], [-1.517, -2.864, -7.842], [-4.556, -2.866, -7.832], [-7.597, -8.668, -7.779], [-4.569, -8.667, -7.778], [-3.039, -5.847, -7.056], [-6.075, -5.846, -7.054], [-3.041, -0.055, -7.051], [-6.079, -0.056, -7.05], [-1.522, -1.257, -6.968], [-4.559, -1.257, -6.963], [-7.595, -7.047, -6.945], [-4.559, -7.049, -6.938], [-1.518, -4.457, -6.876], [-4.556, -4.46, -6.871], [-4.562, -10.277, -6.857], [-7.597, -10.276, -6.856], [-3.04, -11.456, -5.039], [-6.078, -11.456, -5.038], [-6.077, -5.642, -5.037], [-3.037, -5.643, -5.038], [-3.038, -8.846, -4.931], [-6.076, -8.846, -4.931], [-6.076, -3.038, -4.931], [-3.038, -3.038, -4.931], [-7.596, -10.055, -4.864], [-4.557, -10.055, -4.864], [-4.557, -4.247, -4.864], [-1.519, -4.247, -4.864], [-6.076, -1.428, -4.054], [-3.038, -1.428, -4.054], [-6.076, -7.236, -4.054], [-3.038, -7.236, -4.054], [-4.557, -1.385, -3.02], [-1.519, -1.385, -3.02], [-4.557, -7.193, -3.02], [-7.596, -7.193, -3.02], [-7.596, -10.19, -2.931], [-4.557, -10.19, -2.931], [-4.557, -4.382, -2.931], [-1.519, -4.382, -2.931], [-6.076, -10.147, -1.897], [-3.038, -10.147, -1.897], [-3.038, -4.339, -1.897], [-6.076, -4.339, -1.897], [-4.557, -1.52, -1.087], [-1.519, -1.52, -1.087], [-4.557, -7.328, -1.087], [-7.596, -7.328, -1.087], [-3.038, -2.729, -1.02], [-6.076, -2.729, -1.02], [-3.038, -8.537, -1.02], [-6.076, -8.537, -1.02], [-3.038, -0.118, -0.913], [-6.076, -0.118, -0.913], [-3.038, -5.926, -0.913], [-6.076, -5.926, -0.913], [-4.557, -1.303, 0.913], [-1.519, -1.303, 0.913], [-4.557, -7.111, 0.913], [-7.596, -7.111, 0.913], [-7.596, -10.308, 1.02], [-4.557, -10.308, 1.02], [-4.557, -4.5, 1.02], [-1.519, -4.5, 1.02], [-6.076, -11.517, 1.087], [-3.038, -11.517, 1.087], [-3.038, -5.709, 1.087], [-6.076, -5.709, 1.087], [-4.557, -2.89, 1.897], [-1.519, -2.89, 1.897], [-4.557, -8.698, 1.897], [-7.596, -8.698, 1.897], [-3.038, -2.847, 2.931], [-6.076, -2.847, 2.931], [-3.038, -8.655, 2.931], [-6.076, -8.655, 2.931], [-3.038, -0.036, 3.02], [-6.076, -0.036, 3.02], [-3.038, -5.844, 3.02], [-6.076, -5.844, 3.02], [-4.557, -11.61, 4.054], [-7.596, -11.61, 4.054], [-1.519, -5.802, 4.054], [-4.557, -5.802, 4.054], [-3.038, -2.982, 4.864], [-6.076, -2.982, 4.864], [-3.038, -8.79, 4.864], [-6.076, -8.79, 4.864], [-1.519, -4.192, 4.931], [-4.557, -4.192, 4.931], [-7.596, -10.0, 4.931], [-4.557, -10.0, 4.931], [-1.52, -1.587, 5.038], [-4.556, -1.587, 5.037], [-7.594, -7.389, 5.038], [-4.555, -7.389, 5.039], [-6.074, -8.569, 6.856], [-3.033, -8.568, 6.857], [-6.078, -2.77, 6.871], [-3.039, -2.772, 6.876], [-6.074, -0.181, 6.938], [-3.038, -0.183, 6.945], [-6.074, -5.973, 6.962], [-3.034, -5.973, 6.967], [-4.554, -7.173, 7.05], [-7.591, -7.174, 7.051], [-4.558, -1.384, 7.054], [-1.518, -1.382, 7.056], [-3.026, -10.179, 7.777], [-6.074, -10.177, 7.779], [-6.076, -4.364, 7.832], [-3.039, -4.366, 7.842], [-4.55, -10.151, 8.791], [-7.588, -10.146, 8.808], [-1.516, -4.328, 8.86], [-4.562, -4.33, 8.86], [-4.55, -7.295, 8.996], [-7.583, -7.298, 9.001], [-4.567, -1.469, 9.009], [-1.517, -1.472, 9.014], [-3.029, -7.278, 10.046], [-3.044, -1.453, 10.052], [-6.064, -7.27, 10.052], [-6.078, -1.468, 10.08], [-4.542, -10.173, 10.676], [-7.588, -10.166, 10.706], [-1.507, -4.371, 10.777], [-4.569, -4.367, 10.782], [-3.034, -5.634, 10.912], [-6.072, -11.421, 10.93], [-3.029, -8.918, 10.937], [-6.043, -8.908, 10.95], [-3.035, -11.432, 10.955], [-3.06, -3.074, 10.978], [-6.073, -5.648, 10.962], [-6.078, -3.092, 10.991], [-2.097, -4.063, 13.466], [-4.215, -4.744, 13.765], [-2.401, -1.767, 13.708], [-7.135, -9.49, 13.733], [-4.029, -6.992, 13.762], [-6.14, -7.62, 14.515], [-4.435, -1.913, 14.559], [-8.615, -10.339, 15.178], [-7.21, -4.526, 15.404], [-3.207, -7.082, 15.821], [-1.631, -1.403, 15.837], [-4.954, -3.718, 15.83], [-6.315, -9.557, 15.912], [-4.01, -9.091, 16.28], [-5.361, -0.862, 16.338], [-6.95, -6.721, 16.464], [-2.593, -3.289, 16.496], [-4.708, -5.897, 16.95], [-3.128, -0.137, 16.917], [-7.185, -8.663, 17.811], [-5.663, -2.817, 17.829], [-1.643, -5.59, 18.394], [-3.143, -11.393, 18.346], [-3.226, -9.163, 18.363], [-1.69, -3.348, 18.465], [-3.786, -6.086, 18.964], [-2.23, -0.335, 18.928], [-6.252, -8.864, 19.798], [-4.738, -3.059, 19.831], [-4.029, -8.054, 20.314], [-2.516, -2.226, 20.366], [-6.865, -5.662, 20.426], [-8.372, -11.474, 20.383], [-7.781, -7.63, 20.848], [-6.271, -1.818, 20.89], [-4.542, -5.24, 20.959], [-6.051, -11.062, 20.907], [-2.318, -4.426, 21.475], [-3.829, -10.233, 21.442], [-4.783, -7.207, 22.309], [-3.3, -1.34, 22.344], [-5.344, -4.13, 22.911], [-6.881, -9.944, 22.808], [-6.927, -7.702, 22.879], [-5.425, -1.9, 22.926], [-1.386, -4.631, 23.462], [-2.908, -10.478, 23.444], [-3.863, -7.398, 24.323], [-2.406, -1.543, 24.357]]}}, {"contact_face": "(110)", "contact_strains_percent": [5.8, -5.1], "area_angstrom2": 70.6, "formula": "Ga64O96P55V12", "electron_barrier_eV": 1.67, "hole_barrier_eV": 2.52, "interface_energy_J_per_m2": 1.48, "k_mesh": [4, 2, 1], "largest_force_eV_per_angstrom": 0.096, "relaxation_settled": true, "thickest_mixed_layer_angstrom": 0.0, "contact_atoms": 67, "contact_atoms_over_3.6_angstrom_from_the_semiconductors": 56, "structure_from_the_learned_potential": {"lattice_angstrom": [[-6.077, 0.0, 0.0], [-3.038, -11.616, 0.0], [-1.375, -2.378, 41.518]], "species": ["P", "V", "V", "P", "V", "V", "P", "P", "P", "P", "P", "P", "P", "P", "P", "P", "P", "O", "O", "O", "O", "O", "O", "O", "O", "Ga", "Ga", "Ga", "Ga", "Ga", "Ga", "Ga", "Ga", "O", "O", "O", "O", "O", "O", "O", "O", "Ga", "Ga", "Ga", "Ga", "Ga", "Ga", "Ga", "Ga", "O", "O", "O", "O", "O", "O", "O", "O", "O", "O", "O", "O", "O", "O", "O", "O", "Ga", "Ga", "Ga", "Ga", "Ga", "Ga", "Ga", "Ga", "O", "O", "O", "O", "O", "O", "O", "O", "Ga", "Ga", "Ga", "Ga", "Ga", "Ga", "Ga", "Ga", "O", "O", "O", "O", "O", "O", "O", "O", "O", "O", "O", "O", "O", "O", "O", "O", "Ga", "Ga", "Ga", "Ga", "Ga", "Ga", "Ga", "Ga", "O", "O", "O", "O", "O", "O", "O", "O", "Ga", "Ga", "Ga", "Ga", "Ga", "Ga", "Ga", "Ga", "O", "O", "O", "O", "O", "O", "O", "O", "O", "O", "O", "O", "O", "O", "O", "O", "Ga", "Ga", "Ga", "Ga", "Ga", "Ga", "Ga", "Ga", "O", "O", "O", "O", "O", "O", "O", "O", "Ga", "Ga", "Ga", "Ga", "Ga", "Ga", "Ga", "Ga", "O", "O", "O", "O", "O", "O", "O", "O", "P", "P", "P", "P", "P", "P", "P", "P", "P", "P", "P", "V", "V", "P", "V", "V", "P", "P", "P", "P", "P", "P", "P", "P", "P", "P", "P", "P", "P", "P", "V", "V", "P", "P", "P", "P", "V", "V", "P", "P", "P", "P", "P", "P", "P", "P", "P", "P", "P", "P"], "cartesian_positions_angstrom": [[-4.13, -7.592, -16.457], [-8.434, -10.933, -16.433], [-6.864, -5.136, -16.337], [-2.475, -1.759, -16.28], [-4.799, -2.28, -15.926], [-6.452, -8.105, -15.873], [-3.141, -5.691, -15.768], [-4.682, -11.38, -15.795], [-2.638, -8.783, -15.357], [-1.004, -2.993, -15.212], [-5.976, -6.256, -14.599], [-4.635, -0.295, -14.491], [-5.552, -11.31, -13.762], [-5.6, -2.165, -13.743], [-3.987, -6.082, -13.673], [-5.727, -9.054, -13.734], [-3.619, -8.354, -13.424], [-7.596, -9.964, -11.003], [-1.52, -4.126, -10.99], [-7.601, -7.403, -10.977], [-4.556, -4.11, -10.959], [-4.586, -7.381, -10.968], [-4.53, -1.6, -10.951], [-4.558, -9.953, -10.949], [-1.516, -1.615, -10.927], [-6.095, -8.684, -10.792], [-3.032, -8.686, -10.788], [-6.076, -2.867, -10.708], [-3.027, -2.872, -10.676], [-1.523, -5.766, -10.083], [-7.586, -11.571, -10.062], [-4.567, -5.75, -10.057], [-4.551, -11.582, -10.051], [-3.038, -5.744, -9.023], [-6.089, -5.736, -9.016], [-3.026, -11.57, -9.01], [-6.073, -11.567, -9.005], [-6.086, -8.702, -8.865], [-3.039, -8.7, -8.865], [-6.071, -2.892, -8.809], [-3.033, -2.897, -8.792], [-4.563, -8.676, -7.842], [-7.6, -8.672, -7.83], [-4.556, -2.86, -7.776], [-1.509, -2.86, -7.776], [-3.042, -5.863, -7.061], [-6.082, -5.864, -7.059], [-6.073, -0.041, -7.053], [-3.036, -0.043, -7.052], [-4.561, -7.063, -6.976], [-7.6, -7.063, -6.964], [-1.514, -1.243, -6.938], [-4.554, -1.245, -6.934], [-4.557, -10.265, -6.876], [-7.596, -10.265, -6.873], [-4.559, -4.47, -6.862], [-1.518, -4.468, -6.859], [-3.038, -11.453, -5.042], [-6.074, -11.454, -5.043], [-6.076, -5.652, -5.046], [-3.04, -5.652, -5.047], [-3.038, -8.846, -4.931], [-6.076, -8.846, -4.931], [-6.076, -3.038, -4.931], [-3.038, -3.038, -4.931], [-7.596, -10.055, -4.864], [-4.557, -10.055, -4.864], [-4.557, -4.247, -4.864], [-1.519, -4.247, -4.864], [-6.076, -1.428, -4.054], [-3.038, -1.428, -4.054], [-6.076, -7.236, -4.054], [-3.038, -7.236, -4.054], [-4.557, -1.385, -3.02], [-1.519, -1.385, -3.02], [-4.557, -7.193, -3.02], [-7.596, -7.193, -3.02], [-7.596, -10.19, -2.931], [-4.557, -10.19, -2.931], [-4.557, -4.382, -2.931], [-1.519, -4.382, -2.931], [-6.076, -10.147, -1.897], [-3.038, -10.147, -1.897], [-3.038, -4.339, -1.897], [-6.076, -4.339, -1.897], [-4.557, -1.52, -1.087], [-1.519, -1.52, -1.087], [-4.557, -7.328, -1.087], [-7.596, -7.328, -1.087], [-3.038, -2.729, -1.02], [-6.076, -2.729, -1.02], [-3.038, -8.537, -1.02], [-6.076, -8.537, -1.02], [-3.038, -0.118, -0.913], [-6.076, -0.118, -0.913], [-3.038, -5.926, -0.913], [-6.076, -5.926, -0.913], [-4.557, -1.303, 0.913], [-1.519, -1.303, 0.913], [-4.557, -7.111, 0.913], [-7.596, -7.111, 0.913], [-7.596, -10.308, 1.02], [-4.557, -10.308, 1.02], [-4.557, -4.5, 1.02], [-1.519, -4.5, 1.02], [-6.076, -11.517, 1.087], [-3.038, -11.517, 1.087], [-3.038, -5.709, 1.087], [-6.076, -5.709, 1.087], [-4.557, -2.89, 1.897], [-1.519, -2.89, 1.897], [-4.557, -8.698, 1.897], [-7.596, -8.698, 1.897], [-3.038, -2.847, 2.931], [-6.076, -2.847, 2.931], [-3.038, -8.655, 2.931], [-6.076, -8.655, 2.931], [-3.038, -0.036, 3.02], [-6.076, -0.036, 3.02], [-3.038, -5.844, 3.02], [-6.076, -5.844, 3.02], [-4.557, -11.61, 4.054], [-7.596, -11.61, 4.054], [-1.519, -5.802, 4.054], [-4.557, -5.802, 4.054], [-3.038, -2.982, 4.864], [-6.076, -2.982, 4.864], [-3.038, -8.79, 4.864], [-6.076, -8.79, 4.864], [-1.519, -4.192, 4.931], [-4.557, -4.192, 4.931], [-7.596, -10.0, 4.931], [-4.557, -10.0, 4.931], [-1.521, -1.58, 5.047], [-4.559, -1.58, 5.047], [-7.594, -7.389, 5.046], [-4.557, -7.389, 5.046], [-3.041, -8.575, 6.868], [-6.082, -8.575, 6.869], [-3.033, -2.765, 6.867], [-6.072, -2.764, 6.867], [-3.026, -5.98, 6.953], [-6.089, -0.171, 6.959], [-6.065, -5.98, 6.953], [-3.053, -0.17, 6.959], [-4.55, -7.181, 7.054], [-1.53, -1.37, 7.057], [-7.588, -7.182, 7.056], [-4.568, -1.372, 7.058], [-3.062, -10.172, 7.81], [-6.105, -10.172, 7.811], [-3.008, -4.365, 7.801], [-6.048, -4.365, 7.801], [-4.584, -10.142, 8.833], [-1.49, -4.337, 8.829], [-7.623, -10.142, 8.843], [-4.528, -4.335, 8.826], [-4.548, -7.286, 9.01], [-1.529, -1.485, 9.015], [-7.588, -7.288, 9.015], [-4.568, -1.483, 9.018], [-6.066, -7.28, 10.058], [-3.047, -1.466, 10.066], [-3.032, -7.272, 10.064], [-6.087, -1.465, 10.067], [-4.601, -10.169, 10.738], [-1.478, -4.358, 10.735], [-7.652, -10.16, 10.757], [-4.5, -4.356, 10.728], [-6.123, -11.445, 10.96], [-6.019, -5.638, 10.953], [-3.095, -11.442, 10.953], [-2.986, -5.627, 10.947], [-6.108, -8.904, 10.975], [-6.041, -3.099, 10.975], [-3.085, -8.897, 10.981], [-3.001, -3.094, 10.982], [-7.729, -10.413, 13.595], [-6.504, -4.679, 13.64], [-4.24, -4.414, 13.868], [-5.473, -10.237, 13.846], [-4.45, -1.008, 14.026], [-6.082, -6.871, 14.083], [-3.95, -6.462, 14.64], [-2.333, -0.655, 14.662], [-2.685, -9.678, 15.505], [-1.256, -3.918, 15.568], [-5.24, -1.163, 16.09], [-3.548, -4.505, 16.152], [-4.988, -10.293, 16.159], [-6.795, -7.0, 16.14], [-3.031, -7.455, 16.582], [-1.482, -1.654, 16.59], [-7.304, -10.82, 16.688], [-5.836, -5.037, 16.719], [-5.246, -8.18, 17.199], [-3.725, -2.363, 17.185], [-2.777, -5.498, 18.05], [-4.248, -11.314, 18.038], [-2.221, -8.508, 18.59], [-0.69, -2.715, 18.598], [-6.723, -4.952, 18.7], [-8.211, -10.746, 18.673], [-6.161, -7.973, 19.219], [-4.626, -2.176, 19.22], [-3.66, -5.328, 20.07], [-5.172, -11.128, 20.036], [-5.892, -6.025, 20.627], [-4.368, -0.208, 20.595], [-3.104, -8.455, 20.635], [-1.578, -2.654, 20.64], [-2.116, -6.516, 21.152], [-0.595, -0.707, 21.112], [-5.404, -8.96, 21.153], [-3.878, -3.162, 21.179], [-7.638, -9.659, 21.708], [-6.114, -3.852, 21.716], [-5.123, -7.011, 22.57], [-3.622, -1.179, 22.541], [-4.594, -10.027, 23.074], [-3.061, -4.216, 23.147], [-2.998, -6.454, 23.195], [-1.485, -0.643, 23.138], [-2.472, -9.487, 23.717], [-0.938, -3.669, 23.716], [-5.991, -6.846, 24.616], [-4.538, -1.02, 24.543]]}, "structure_relaxed_in_r2scan": {"lattice_angstrom": [[-6.077, 0.0, 0.0], [-3.038, -11.616, 0.0], [-1.333, -2.332, 41.534]], "species": ["P", "V", "V", "P", "V", "V", "P", "P", "P", "P", "P", "P", "P", "P", "P", "P", "P", "O", "O", "O", "O", "O", "O", "O", "O", "Ga", "Ga", "Ga", "Ga", "Ga", "Ga", "Ga", "Ga", "O", "O", "O", "O", "O", "O", "O", "O", "Ga", "Ga", "Ga", "Ga", "Ga", "Ga", "Ga", "Ga", "O", "O", "O", "O", "O", "O", "O", "O", "O", "O", "O", "O", "O", "O", "O", "O", "Ga", "Ga", "Ga", "Ga", "Ga", "Ga", "Ga", "Ga", "O", "O", "O", "O", "O", "O", "O", "O", "Ga", "Ga", "Ga", "Ga", "Ga", "Ga", "Ga", "Ga", "O", "O", "O", "O", "O", "O", "O", "O", "O", "O", "O", "O", "O", "O", "O", "O", "Ga", "Ga", "Ga", "Ga", "Ga", "Ga", "Ga", "Ga", "O", "O", "O", "O", "O", "O", "O", "O", "Ga", "Ga", "Ga", "Ga", "Ga", "Ga", "Ga", "Ga", "O", "O", "O", "O", "O", "O", "O", "O", "O", "O", "O", "O", "O", "O", "O", "O", "Ga", "Ga", "Ga", "Ga", "Ga", "Ga", "Ga", "Ga", "O", "O", "O", "O", "O", "O", "O", "O", "Ga", "Ga", "Ga", "Ga", "Ga", "Ga", "Ga", "Ga", "O", "O", "O", "O", "O", "O", "O", "O", "P", "P", "P", "P", "P", "P", "P", "P", "P", "P", "P", "V", "V", "P", "V", "V", "P", "P", "P", "P", "P", "P", "P", "P", "P", "P", "P", "P", "P", "P", "V", "V", "P", "P", "P", "P", "V", "V", "P", "P", "P", "P", "P", "P", "P", "P", "P", "P", "P", "P"], "cartesian_positions_angstrom": [[-4.123, -7.591, -16.49], [-8.481, -11.029, -16.462], [-6.898, -5.159, -16.34], [-2.509, -1.769, -16.28], [-4.814, -2.232, -15.92], [-6.484, -8.015, -15.827], [-3.164, -5.701, -15.84], [-4.735, -11.382, -15.815], [-2.663, -8.827, -15.399], [-1.036, -3.019, -15.179], [-5.968, -6.21, -14.559], [-4.628, -0.305, -14.513], [-5.559, -11.292, -13.756], [-5.62, -2.177, -13.738], [-3.932, -6.061, -13.71], [-5.743, -9.041, -13.76], [-3.624, -8.358, -13.463], [-7.592, -9.962, -10.985], [-1.515, -4.126, -10.974], [-7.598, -7.404, -10.968], [-4.553, -4.117, -10.951], [-4.58, -7.387, -10.956], [-4.523, -1.602, -10.931], [-4.553, -9.948, -10.934], [-1.509, -1.614, -10.916], [-6.089, -8.684, -10.784], [-3.028, -8.688, -10.778], [-6.067, -2.867, -10.706], [-3.022, -2.875, -10.676], [-1.522, -5.769, -10.079], [-7.582, -11.571, -10.054], [-4.564, -5.756, -10.052], [-4.547, -11.58, -10.046], [-3.036, -5.745, -9.014], [-6.087, -5.74, -9.009], [-3.024, -11.569, -9.0], [-6.068, -11.566, -8.995], [-6.083, -8.7, -8.86], [-3.036, -8.698, -8.86], [-6.067, -2.89, -8.807], [-3.029, -2.897, -8.79], [-4.56, -8.674, -7.843], [-7.597, -8.67, -7.832], [-4.553, -2.858, -7.778], [-1.505, -2.859, -7.778], [-3.039, -5.862, -7.058], [-6.079, -5.862, -7.056], [-6.07, -0.039, -7.049], [-3.032, -0.041, -7.048], [-4.559, -7.062, -6.976], [-7.598, -7.061, -6.963], [-1.511, -1.241, -6.937], [-4.552, -1.242, -6.934], [-4.554, -10.265, -6.873], [-7.594, -10.266, -6.87], [-4.557, -4.47, -6.86], [-1.516, -4.469, -6.858], [-3.037, -11.45, -5.035], [-6.074, -11.45, -5.036], [-6.076, -5.648, -5.039], [-3.039, -5.648, -5.04], [-3.038, -8.846, -4.931], [-6.076, -8.846, -4.931], [-6.076, -3.038, -4.931], [-3.038, -3.038, -4.931], [-7.596, -10.055, -4.864], [-4.557, -10.055, -4.864], [-4.557, -4.247, -4.864], [-1.519, -4.247, -4.864], [-6.076, -1.428, -4.054], [-3.038, -1.428, -4.054], [-6.076, -7.236, -4.054], [-3.038, -7.236, -4.054], [-4.557, -1.385, -3.02], [-1.519, -1.385, -3.02], [-4.557, -7.193, -3.02], [-7.596, -7.193, -3.02], [-7.596, -10.19, -2.931], [-4.557, -10.19, -2.931], [-4.557, -4.382, -2.931], [-1.519, -4.382, -2.931], [-6.076, -10.147, -1.897], [-3.038, -10.147, -1.897], [-3.038, -4.339, -1.897], [-6.076, -4.339, -1.897], [-4.557, -1.52, -1.087], [-1.519, -1.52, -1.087], [-4.557, -7.328, -1.087], [-7.596, -7.328, -1.087], [-3.038, -2.729, -1.02], [-6.076, -2.729, -1.02], [-3.038, -8.537, -1.02], [-6.076, -8.537, -1.02], [-3.038, -0.118, -0.913], [-6.076, -0.118, -0.913], [-3.038, -5.926, -0.913], [-6.076, -5.926, -0.913], [-4.557, -1.303, 0.913], [-1.519, -1.303, 0.913], [-4.557, -7.111, 0.913], [-7.596, -7.111, 0.913], [-7.596, -10.308, 1.02], [-4.557, -10.308, 1.02], [-4.557, -4.5, 1.02], [-1.519, -4.5, 1.02], [-6.076, -11.517, 1.087], [-3.038, -11.517, 1.087], [-3.038, -5.709, 1.087], [-6.076, -5.709, 1.087], [-4.557, -2.89, 1.897], [-1.519, -2.89, 1.897], [-4.557, -8.698, 1.897], [-7.596, -8.698, 1.897], [-3.038, -2.847, 2.931], [-6.076, -2.847, 2.931], [-3.038, -8.655, 2.931], [-6.076, -8.655, 2.931], [-3.038, -0.036, 3.02], [-6.076, -0.036, 3.02], [-3.038, -5.844, 3.02], [-6.076, -5.844, 3.02], [-4.557, -11.61, 4.054], [-7.596, -11.61, 4.054], [-1.519, -5.802, 4.054], [-4.557, -5.802, 4.054], [-3.038, -2.982, 4.864], [-6.076, -2.982, 4.864], [-3.038, -8.79, 4.864], [-6.076, -8.79, 4.864], [-1.519, -4.192, 4.931], [-4.557, -4.192, 4.931], [-7.596, -10.0, 4.931], [-4.557, -10.0, 4.931], [-1.521, -1.584, 5.038], [-4.56, -1.585, 5.037], [-7.595, -7.393, 5.036], [-4.557, -7.393, 5.038], [-3.042, -8.576, 6.865], [-6.084, -8.576, 6.865], [-3.035, -2.767, 6.863], [-6.074, -2.767, 6.864], [-3.027, -5.984, 6.948], [-6.089, -0.176, 6.955], [-6.067, -5.984, 6.95], [-3.054, -0.175, 6.952], [-4.55, -7.184, 7.05], [-1.53, -1.374, 7.052], [-7.589, -7.185, 7.052], [-4.568, -1.377, 7.053], [-3.064, -10.177, 7.808], [-6.111, -10.178, 7.806], [-3.011, -4.37, 7.8], [-6.053, -4.37, 7.802], [-4.589, -10.149, 8.82], [-1.494, -4.343, 8.827], [-7.626, -10.148, 8.837], [-4.53, -4.34, 8.82], [-4.549, -7.29, 8.999], [-1.533, -1.489, 9.002], [-7.59, -7.292, 9.005], [-4.568, -1.486, 9.006], [-6.067, -7.288, 10.05], [-3.049, -1.472, 10.061], [-3.033, -7.277, 10.06], [-6.09, -1.474, 10.055], [-4.6, -10.176, 10.72], [-1.485, -4.366, 10.732], [-7.65, -10.169, 10.749], [-4.509, -4.364, 10.718], [-6.122, -11.449, 10.948], [-6.025, -5.646, 10.938], [-3.098, -11.449, 10.931], [-2.995, -5.633, 10.938], [-6.105, -8.914, 10.96], [-6.045, -3.11, 10.955], [-3.085, -8.907, 10.96], [-3.008, -3.102, 10.969], [-7.748, -10.435, 13.6], [-6.537, -4.698, 13.655], [-4.281, -4.428, 13.901], [-5.524, -10.198, 13.894], [-4.429, -1.043, 14.033], [-6.114, -6.917, 14.067], [-3.967, -6.5, 14.631], [-2.312, -0.659, 14.664], [-2.705, -9.688, 15.505], [-1.294, -3.912, 15.574], [-5.184, -1.15, 16.122], [-3.555, -4.594, 16.147], [-4.955, -10.322, 16.162], [-6.775, -6.981, 16.157], [-3.028, -7.409, 16.569], [-1.44, -1.57, 16.594], [-7.302, -10.808, 16.7], [-5.863, -5.024, 16.726], [-5.24, -8.188, 17.207], [-3.687, -2.395, 17.186], [-2.78, -5.496, 18.088], [-4.235, -11.304, 18.08], [-2.217, -8.515, 18.62], [-0.681, -2.731, 18.62], [-6.727, -4.975, 18.709], [-8.201, -10.753, 18.684], [-6.164, -7.986, 19.211], [-4.625, -2.204, 19.206], [-3.676, -5.26, 20.098], [-5.184, -11.066, 20.062], [-5.895, -6.081, 20.62], [-4.374, -0.272, 20.593], [-3.06, -8.442, 20.659], [-1.545, -2.644, 20.652], [-2.138, -6.482, 21.162], [-0.621, -0.688, 21.114], [-5.375, -8.86, 21.178], [-3.866, -3.062, 21.205], [-7.598, -9.69, 21.716], [-6.09, -3.878, 21.713], [-5.104, -6.964, 22.606], [-3.613, -1.121, 22.583], [-4.553, -9.992, 23.074], [-3.064, -4.17, 23.165], [-2.986, -6.4, 23.194], [-1.471, -0.622, 23.147], [-2.454, -9.448, 23.71], [-0.943, -3.674, 23.708], [-6.001, -6.768, 24.617], [-4.533, -0.915, 24.593]]}}, {"contact_face": "(11-1)", "contact_strains_percent": [-0.7, -5.4], "area_angstrom2": 70.6, "formula": "Ga64O96P45V10", "electron_barrier_eV": 0.85, "hole_barrier_eV": 3.34, "interface_energy_J_per_m2": 1.57, "rough_electron_barriers_at_the_semiconductors_upper_and_lower_faces_from_the_field_in_its_middle_eV": [1.66, 0.05], "k_mesh": [4, 2, 1], "largest_force_eV_per_angstrom": 0.087, "relaxation_settled": true, "thickest_mixed_layer_angstrom": 0.0, "contact_atoms": 55, "contact_atoms_over_3.6_angstrom_from_the_semiconductors": 40, "structure_from_the_learned_potential": {"lattice_angstrom": [[-6.077, 0.0, 0.0], [-3.038, -11.616, 0.0], [-1.166, 4.783, 37.691]], "species": ["V", "V", "P", "P", "P", "P", "P", "V", "P", "P", "P", "P", "P", "P", "P", "V", "O", "O", "O", "O", "O", "O", "O", "O", "Ga", "Ga", "Ga", "Ga", "Ga", "Ga", "Ga", "Ga", "O", "O", "O", "O", "O", "O", "O", "O", "Ga", "Ga", "Ga", "Ga", "Ga", "Ga", "Ga", "Ga", "O", "O", "O", "O", "O", "O", "O", "O", "O", "O", "O", "O", "O", "O", "O", "O", "Ga", "Ga", "Ga", "Ga", "Ga", "Ga", "Ga", "Ga", "O", "O", "O", "O", "O", "O", "O", "O", "Ga", "Ga", "Ga", "Ga", "Ga", "Ga", "Ga", "Ga", "O", "O", "O", "O", "O", "O", "O", "O", "O", "O", "O", "O", "O", "O", "O", "O", "Ga", "Ga", "Ga", "Ga", "Ga", "Ga", "Ga", "Ga", "O", "O", "O", "O", "O", "O", "O", "O", "Ga", "Ga", "Ga", "Ga", "Ga", "Ga", "Ga", "Ga", "O", "O", "O", "O", "O", "O", "O", "O", "O", "O", "O", "O", "O", "O", "O", "O", "Ga", "Ga", "Ga", "Ga", "Ga", "Ga", "Ga", "Ga", "O", "O", "O", "O", "O", "O", "O", "O", "Ga", "Ga", "Ga", "Ga", "Ga", "Ga", "Ga", "Ga", "O", "O", "O", "O", "O", "O", "O", "O", "P", "P", "P", "P", "P", "P", "P", "P", "P", "P", "P", "P", "P", "V", "V", "P", "P", "P", "P", "V", "V", "P", "P", "P", "P", "P", "P", "P", "P", "P", "P", "P", "P", "V", "V", "P", "P", "P", "P"], "cartesian_positions_angstrom": [[-1.528, -0.85, -15.879], [-3.136, -6.82, -15.819], [-6.936, -7.257, -15.626], [-5.458, -1.47, -15.395], [-5.082, -3.7, -15.244], [-6.602, -9.389, -15.37], [-1.986, -3.181, -14.996], [-4.314, -9.715, -14.735], [-2.267, -8.684, -14.155], [-6.612, -4.303, -13.815], [-4.839, -7.236, -13.946], [-0.182, -0.109, -13.697], [-3.61, -3.619, -13.618], [-2.305, -0.054, -13.794], [-3.23, -5.821, -13.58], [-7.18, -6.643, -13.364], [-7.132, -7.108, -11.409], [-4.66, -10.007, -11.019], [-7.636, -9.824, -10.99], [-1.542, -4.099, -10.962], [-4.607, -1.604, -10.958], [-4.415, -7.478, -10.926], [-1.566, -1.632, -10.953], [-4.583, -4.156, -10.905], [-3.172, -8.892, -10.688], [-6.046, -8.64, -10.767], [-3.086, -2.866, -10.732], [-6.108, -2.867, -10.714], [-1.414, -5.717, -10.109], [-7.64, -11.562, -10.106], [-4.626, -11.638, -10.072], [-4.475, -5.805, -10.048], [-3.083, -11.499, -9.071], [-2.921, -5.84, -9.063], [-6.142, -11.526, -9.044], [-6.015, -5.805, -9.026], [-3.023, -8.697, -8.838], [-6.082, -8.663, -8.882], [-3.064, -2.909, -8.831], [-6.104, -2.898, -8.824], [-4.562, -8.664, -7.812], [-7.58, -8.67, -7.797], [-1.548, -2.866, -7.8], [-4.581, -2.867, -7.802], [-3.061, -11.651, -7.067], [-6.106, -11.658, -7.057], [-3.002, -5.859, -7.052], [-6.052, -5.854, -7.046], [-4.527, -7.051, -6.987], [-1.544, -1.226, -7.011], [-4.588, -1.236, -6.994], [-7.565, -7.066, -6.952], [-4.575, -10.264, -6.9], [-7.602, -10.27, -6.89], [-4.542, -4.477, -6.893], [-1.511, -4.474, -6.886], [-3.051, -11.459, -5.07], [-6.083, -11.46, -5.065], [-6.065, -5.65, -5.06], [-3.031, -5.651, -5.06], [-3.038, -8.846, -4.931], [-6.076, -8.846, -4.931], [-6.076, -3.038, -4.931], [-3.038, -3.038, -4.931], [-7.596, -10.055, -4.864], [-4.557, -10.055, -4.864], [-4.557, -4.247, -4.864], [-1.519, -4.247, -4.864], [-6.076, -1.428, -4.054], [-3.038, -1.428, -4.054], [-6.076, -7.236, -4.054], [-3.038, -7.236, -4.054], [-4.557, -1.385, -3.02], [-1.519, -1.385, -3.02], [-4.557, -7.193, -3.02], [-7.596, -7.193, -3.02], [-7.596, -10.19, -2.931], [-4.557, -10.19, -2.931], [-4.557, -4.382, -2.931], [-1.519, -4.382, -2.931], [-6.076, -10.147, -1.897], [-3.038, -10.147, -1.897], [-3.038, -4.339, -1.897], [-6.076, -4.339, -1.897], [-4.557, -1.52, -1.087], [-1.519, -1.52, -1.087], [-4.557, -7.328, -1.087], [-7.596, -7.328, -1.087], [-3.038, -2.729, -1.02], [-6.076, -2.729, -1.02], [-3.038, -8.537, -1.02], [-6.076, -8.537, -1.02], [-3.038, -0.118, -0.913], [-6.076, -0.118, -0.913], [-3.038, -5.926, -0.913], [-6.076, -5.926, -0.913], [-4.557, -1.303, 0.913], [-1.519, -1.303, 0.913], [-4.557, -7.111, 0.913], [-7.596, -7.111, 0.913], [-7.596, -10.308, 1.02], [-4.557, -10.308, 1.02], [-4.557, -4.5, 1.02], [-1.519, -4.5, 1.02], [-6.076, -11.517, 1.087], [-3.038, -11.517, 1.087], [-3.038, -5.709, 1.087], [-6.076, -5.709, 1.087], [-4.557, -2.89, 1.897], [-1.519, -2.89, 1.897], [-4.557, -8.698, 1.897], [-7.596, -8.698, 1.897], [-3.038, -2.847, 2.931], [-6.076, -2.847, 2.931], [-3.038, -8.655, 2.931], [-6.076, -8.655, 2.931], [-3.038, -0.036, 3.02], [-6.076, -0.036, 3.02], [-3.038, -5.844, 3.02], [-6.076, -5.844, 3.02], [-4.557, -11.61, 4.054], [-7.596, -11.61, 4.054], [-1.519, -5.802, 4.054], [-4.557, -5.802, 4.054], [-3.038, -2.982, 4.864], [-6.076, -2.982, 4.864], [-3.038, -8.79, 4.864], [-6.076, -8.79, 4.864], [-1.519, -4.192, 4.931], [-4.557, -4.192, 4.931], [-7.596, -10.0, 4.931], [-4.557, -10.0, 4.931], [-1.52, -1.582, 5.047], [-4.558, -1.583, 5.047], [-7.596, -7.386, 5.044], [-4.555, -7.386, 5.045], [-6.078, -8.57, 6.859], [-3.035, -8.572, 6.864], [-6.077, -2.77, 6.876], [-3.037, -2.772, 6.879], [-3.044, -0.183, 6.948], [-6.078, -0.181, 6.953], [-6.075, -5.976, 6.959], [-3.034, -5.975, 6.967], [-4.556, -7.174, 7.05], [-7.594, -7.176, 7.052], [-4.561, -1.384, 7.062], [-1.523, -1.38, 7.063], [-6.085, -10.176, 7.776], [-3.032, -10.177, 7.787], [-6.073, -4.366, 7.821], [-3.031, -4.364, 7.831], [-4.563, -10.148, 8.795], [-7.592, -10.145, 8.82], [-1.51, -4.337, 8.859], [-4.556, -4.339, 8.851], [-4.557, -7.3, 9.003], [-7.584, -7.298, 9.01], [-4.563, -1.471, 9.026], [-1.526, -1.475, 9.03], [-3.035, -7.283, 10.046], [-6.068, -7.273, 10.061], [-3.046, -1.458, 10.08], [-6.08, -1.467, 10.08], [-4.562, -10.165, 10.676], [-7.6, -10.154, 10.724], [-1.508, -4.345, 10.778], [-4.557, -4.359, 10.764], [-3.033, -5.653, 10.944], [-3.054, -11.42, 10.936], [-3.046, -8.914, 10.954], [-6.058, -5.646, 10.976], [-3.053, -3.096, 10.972], [-6.082, -11.428, 10.981], [-6.064, -8.908, 10.976], [-6.068, -3.091, 11.004], [-1.878, -4.737, 13.442], [-4.254, -7.051, 13.64], [-7.418, -6.887, 13.695], [-4.121, -4.824, 13.826], [-7.533, -10.21, 13.898], [-5.581, -0.524, 13.913], [-2.308, -1.751, 14.074], [-5.809, -7.536, 15.062], [-1.168, -3.492, 15.128], [-1.334, -0.167, 15.195], [-4.25, -1.761, 15.212], [-2.807, -7.128, 15.286], [-8.398, -9.244, 15.607], [-6.152, -9.847, 15.985], [-4.884, -3.925, 15.933], [-3.796, -0.273, 16.814], [-5.449, -6.012, 16.661], [-4.025, -9.711, 16.904], [-2.682, -3.937, 16.674], [-3.2, -6.028, 17.456], [-1.606, -0.178, 17.611], [-6.7, -8.774, 18.051], [-5.252, -2.944, 17.996], [-5.475, -0.736, 18.117], [-7.05, -6.583, 18.018], [-2.192, -2.368, 18.22], [-3.69, -8.109, 18.381], [-8.308, -9.303, 19.502], [-6.822, -3.546, 19.369], [-5.038, -10.949, 19.752], [-3.446, -5.12, 19.568], [-3.802, -2.948, 19.676], [-5.319, -8.751, 19.747], [-7.302, -5.676, 20.24], [-8.861, -11.459, 20.257], [-6.403, -1.956, 20.841], [-7.933, -7.734, 21.058], [-6.687, -11.502, 21.097], [-5.058, -5.683, 20.84]]}, "structure_relaxed_in_r2scan": {"lattice_angstrom": [[-6.077, 0.0, 0.0], [-3.038, -11.616, 0.0], [-1.171, 4.775, 37.646]], "species": ["V", "V", "P", "P", "P", "P", "P", "V", "P", "P", "P", "P", "P", "P", "P", "V", "O", "O", "O", "O", "O", "O", "O", "O", "Ga", "Ga", "Ga", "Ga", "Ga", "Ga", "Ga", "Ga", "O", "O", "O", "O", "O", "O", "O", "O", "Ga", "Ga", "Ga", "Ga", "Ga", "Ga", "Ga", "Ga", "O", "O", "O", "O", "O", "O", "O", "O", "O", "O", "O", "O", "O", "O", "O", "O", "Ga", "Ga", "Ga", "Ga", "Ga", "Ga", "Ga", "Ga", "O", "O", "O", "O", "O", "O", "O", "O", "Ga", "Ga", "Ga", "Ga", "Ga", "Ga", "Ga", "Ga", "O", "O", "O", "O", "O", "O", "O", "O", "O", "O", "O", "O", "O", "O", "O", "O", "Ga", "Ga", "Ga", "Ga", "Ga", "Ga", "Ga", "Ga", "O", "O", "O", "O", "O", "O", "O", "O", "Ga", "Ga", "Ga", "Ga", "Ga", "Ga", "Ga", "Ga", "O", "O", "O", "O", "O", "O", "O", "O", "O", "O", "O", "O", "O", "O", "O", "O", "Ga", "Ga", "Ga", "Ga", "Ga", "Ga", "Ga", "Ga", "O", "O", "O", "O", "O", "O", "O", "O", "Ga", "Ga", "Ga", "Ga", "Ga", "Ga", "Ga", "Ga", "O", "O", "O", "O", "O", "O", "O", "O", "P", "P", "P", "P", "P", "P", "P", "P", "P", "P", "P", "P", "P", "V", "V", "P", "P", "P", "P", "V", "V", "P", "P", "P", "P", "P", "P", "P", "P", "P", "P", "P", "P", "V", "V", "P", "P", "P", "P"], "cartesian_positions_angstrom": [[-1.534, -0.831, -15.827], [-3.086, -6.766, -15.779], [-6.912, -7.274, -15.562], [-5.462, -1.469, -15.372], [-5.069, -3.668, -15.186], [-6.567, -9.42, -15.278], [-1.973, -3.12, -14.957], [-4.297, -9.68, -14.72], [-2.275, -8.657, -14.104], [-6.607, -4.289, -13.777], [-4.812, -7.156, -13.896], [-0.224, 0.018, -13.683], [-3.585, -3.568, -13.584], [-2.347, -0.048, -13.701], [-3.191, -5.756, -13.514], [-7.176, -6.613, -13.328], [-7.156, -7.134, -11.35], [-4.655, -9.998, -10.969], [-7.633, -9.831, -10.949], [-1.55, -4.106, -10.914], [-4.612, -1.61, -10.926], [-4.424, -7.475, -10.883], [-1.563, -1.64, -10.917], [-4.592, -4.158, -10.875], [-3.161, -8.87, -10.706], [-6.049, -8.649, -10.751], [-3.09, -2.871, -10.739], [-6.111, -2.877, -10.715], [-1.423, -5.731, -10.087], [-7.642, -11.565, -10.1], [-4.625, -11.638, -10.062], [-4.483, -5.803, -10.034], [-3.083, -11.516, -9.044], [-2.934, -5.834, -9.033], [-6.142, -11.534, -9.024], [-6.02, -5.8, -8.997], [-3.02, -8.698, -8.833], [-6.086, -8.658, -8.857], [-3.071, -2.904, -8.822], [-6.108, -2.896, -8.811], [-4.558, -8.661, -7.817], [-7.585, -8.668, -7.792], [-1.554, -2.866, -7.806], [-4.586, -2.863, -7.804], [-3.064, -11.655, -7.066], [-6.107, -11.659, -7.058], [-3.006, -5.858, -7.048], [-6.054, -5.856, -7.042], [-4.528, -7.054, -6.966], [-1.548, -1.231, -6.991], [-4.589, -1.238, -6.971], [-7.57, -7.064, -6.933], [-4.574, -10.261, -6.888], [-7.605, -10.27, -6.874], [-4.545, -4.473, -6.877], [-1.515, -4.47, -6.871], [-3.052, -11.454, -5.055], [-6.084, -11.455, -5.053], [-6.068, -5.646, -5.046], [-3.032, -5.646, -5.045], [-3.038, -8.846, -4.931], [-6.076, -8.846, -4.931], [-6.076, -3.038, -4.931], [-3.038, -3.038, -4.931], [-7.596, -10.055, -4.864], [-4.557, -10.055, -4.864], [-4.557, -4.247, -4.864], [-1.519, -4.247, -4.864], [-6.076, -1.428, -4.054], [-3.038, -1.428, -4.054], [-6.076, -7.236, -4.054], [-3.038, -7.236, -4.054], [-4.557, -1.385, -3.02], [-1.519, -1.385, -3.02], [-4.557, -7.193, -3.02], [-7.596, -7.193, -3.02], [-7.596, -10.19, -2.931], [-4.557, -10.19, -2.931], [-4.557, -4.382, -2.931], [-1.519, -4.382, -2.931], [-6.076, -10.147, -1.897], [-3.038, -10.147, -1.897], [-3.038, -4.339, -1.897], [-6.076, -4.339, -1.897], [-4.557, -1.52, -1.087], [-1.519, -1.52, -1.087], [-4.557, -7.328, -1.087], [-7.596, -7.328, -1.087], [-3.038, -2.729, -1.02], [-6.076, -2.729, -1.02], [-3.038, -8.537, -1.02], [-6.076, -8.537, -1.02], [-3.038, -0.118, -0.913], [-6.076, -0.118, -0.913], [-3.038, -5.926, -0.913], [-6.076, -5.926, -0.913], [-4.557, -1.303, 0.913], [-1.519, -1.303, 0.913], [-4.557, -7.111, 0.913], [-7.596, -7.111, 0.913], [-7.596, -10.308, 1.02], [-4.557, -10.308, 1.02], [-4.557, -4.5, 1.02], [-1.519, -4.5, 1.02], [-6.076, -11.517, 1.087], [-3.038, -11.517, 1.087], [-3.038, -5.709, 1.087], [-6.076, -5.709, 1.087], [-4.557, -2.89, 1.897], [-1.519, -2.89, 1.897], [-4.557, -8.698, 1.897], [-7.596, -8.698, 1.897], [-3.038, -2.847, 2.931], [-6.076, -2.847, 2.931], [-3.038, -8.655, 2.931], [-6.076, -8.655, 2.931], [-3.038, -0.036, 3.02], [-6.076, -0.036, 3.02], [-3.038, -5.844, 3.02], [-6.076, -5.844, 3.02], [-4.557, -11.61, 4.054], [-7.596, -11.61, 4.054], [-1.519, -5.802, 4.054], [-4.557, -5.802, 4.054], [-3.038, -2.982, 4.864], [-6.076, -2.982, 4.864], [-3.038, -8.79, 4.864], [-6.076, -8.79, 4.864], [-1.519, -4.192, 4.931], [-4.557, -4.192, 4.931], [-7.596, -10.0, 4.931], [-4.557, -10.0, 4.931], [-1.52, -1.588, 5.029], [-4.558, -1.589, 5.027], [-7.597, -7.392, 5.027], [-4.555, -7.392, 5.028], [-6.079, -8.568, 6.846], [-3.036, -8.57, 6.852], [-6.078, -2.768, 6.866], [-3.039, -2.77, 6.869], [-3.044, -0.179, 6.931], [-6.079, -0.178, 6.933], [-6.074, -5.971, 6.943], [-3.035, -5.971, 6.954], [-4.555, -7.171, 7.047], [-7.593, -7.172, 7.048], [-4.561, -1.382, 7.058], [-1.523, -1.379, 7.06], [-6.088, -10.177, 7.775], [-3.035, -10.179, 7.785], [-6.073, -4.366, 7.827], [-3.036, -4.365, 7.841], [-4.566, -10.147, 8.784], [-7.596, -10.145, 8.81], [-1.511, -4.333, 8.85], [-4.56, -4.337, 8.85], [-4.557, -7.296, 8.984], [-7.584, -7.296, 8.989], [-4.566, -1.461, 9.007], [-1.526, -1.465, 9.01], [-3.034, -7.279, 10.032], [-6.069, -7.267, 10.05], [-3.048, -1.454, 10.068], [-6.083, -1.464, 10.071], [-4.565, -10.159, 10.672], [-7.6, -10.147, 10.72], [-1.51, -4.341, 10.776], [-4.556, -4.358, 10.781], [-3.03, -5.646, 10.904], [-3.057, -11.413, 10.915], [-3.047, -8.91, 10.929], [-6.065, -5.643, 10.95], [-3.051, -3.09, 10.945], [-6.084, -11.423, 10.957], [-6.064, -8.903, 10.947], [-6.072, -3.088, 10.977], [-1.896, -4.73, 13.439], [-4.259, -7.08, 13.636], [-7.447, -6.881, 13.72], [-4.158, -4.818, 13.754], [-7.548, -10.222, 13.873], [-5.607, -0.537, 13.893], [-2.327, -1.75, 14.053], [-5.818, -7.54, 15.044], [-1.201, -3.457, 15.108], [-1.382, -0.13, 15.161], [-4.262, -1.764, 15.185], [-2.832, -7.153, 15.299], [-8.37, -9.246, 15.588], [-6.128, -9.859, 15.953], [-4.863, -3.937, 15.922], [-3.802, -0.285, 16.79], [-5.484, -6.005, 16.624], [-3.994, -9.743, 16.863], [-2.672, -3.953, 16.664], [-3.235, -6.02, 17.428], [-1.616, -0.195, 17.582], [-6.708, -8.756, 18.028], [-5.23, -2.928, 18.023], [-5.472, -0.732, 18.106], [-7.072, -6.56, 18.001], [-2.167, -2.401, 18.232], [-3.696, -8.13, 18.338], [-8.304, -9.285, 19.483], [-6.786, -3.55, 19.398], [-5.018, -10.976, 19.746], [-3.396, -5.139, 19.596], [-3.767, -2.966, 19.677], [-5.312, -8.773, 19.702], [-7.256, -5.688, 20.279], [-8.833, -11.45, 20.278], [-6.385, -1.939, 20.868], [-7.931, -7.748, 21.045], [-6.669, -11.479, 21.108], [-5.006, -5.696, 20.87]]}}, {"contact_face": "(110)", "contact_strains_percent": [6.3, -5.5], "area_angstrom2": 70.6, "formula": "Ga64O96P44V8", "electron_barrier_eV": 1.55, "hole_barrier_eV": 2.64, "interface_energy_J_per_m2": 1.52, "k_mesh": [4, 2, 1], "largest_force_eV_per_angstrom": 0.119, "relaxation_settled": true, "thickest_mixed_layer_angstrom": 0.0, "contact_atoms": 52, "contact_atoms_over_3.6_angstrom_from_the_semiconductors": 42, "structure_from_the_learned_potential": {"lattice_angstrom": [[-6.077, 0.0, 0.0], [-3.038, -11.616, 0.0], [-0.845, -0.557, 38.144]], "species": ["P", "P", "P", "P", "P", "P", "P", "P", "P", "P", "P", "P", "O", "O", "O", "O", "O", "O", "O", "O", "Ga", "Ga", "Ga", "Ga", "Ga", "Ga", "Ga", "Ga", "O", "O", "O", "O", "O", "O", "O", "O", "Ga", "Ga", "Ga", "Ga", "Ga", "Ga", "Ga", "Ga", "O", "O", "O", "O", "O", "O", "O", "O", "O", "O", "O", "O", "O", "O", "O", "O", "Ga", "Ga", "Ga", "Ga", "Ga", "Ga", "Ga", "Ga", "O", "O", "O", "O", "O", "O", "O", "O", "Ga", "Ga", "Ga", "Ga", "Ga", "Ga", "Ga", "Ga", "O", "O", "O", "O", "O", "O", "O", "O", "O", "O", "O", "O", "O", "O", "O", "O", "Ga", "Ga", "Ga", "Ga", "Ga", "Ga", "Ga", "Ga", "O", "O", "O", "O", "O", "O", "O", "O", "Ga", "Ga", "Ga", "Ga", "Ga", "Ga", "Ga", "Ga", "O", "O", "O", "O", "O", "O", "O", "O", "O", "O", "O", "O", "O", "O", "O", "O", "Ga", "Ga", "Ga", "Ga", "Ga", "Ga", "Ga", "Ga", "O", "O", "O", "O", "O", "O", "O", "O", "Ga", "Ga", "Ga", "Ga", "Ga", "Ga", "Ga", "Ga", "O", "O", "O", "O", "O", "O", "O", "O", "P", "P", "P", "P", "P", "P", "P", "P", "P", "P", "P", "P", "V", "V", "P", "P", "P", "P", "V", "V", "P", "P", "P", "P", "P", "P", "P", "P", "P", "P", "P", "P", "V", "V", "P", "P", "P", "P", "V", "V"], "cartesian_positions_angstrom": [[-8.016, -8.516, -16.041], [-3.377, -2.738, -15.922], [-0.507, -1.472, -15.132], [-5.287, -6.994, -15.154], [-6.478, -5.006, -14.618], [-4.952, -10.431, -14.428], [-6.991, -11.278, -14.404], [-2.441, -5.666, -14.353], [-7.864, -9.287, -13.978], [-2.938, -3.554, -13.864], [-0.76, -2.94, -13.53], [-5.797, -8.518, -13.529], [-4.585, -4.134, -10.974], [-1.559, -4.141, -10.985], [-4.58, -1.602, -10.976], [-7.572, -9.933, -10.988], [-4.514, -9.938, -10.984], [-7.582, -7.406, -10.961], [-1.56, -1.596, -10.954], [-4.503, -7.395, -10.925], [-6.037, -8.655, -10.76], [-6.103, -2.862, -10.759], [-3.082, -2.866, -10.715], [-3.007, -8.673, -10.699], [-7.593, -11.572, -10.089], [-1.524, -5.769, -10.069], [-4.557, -11.566, -10.063], [-4.551, -5.753, -10.045], [-3.031, -11.56, -9.026], [-6.082, -5.748, -9.016], [-6.082, -11.555, -9.024], [-3.03, -5.738, -9.002], [-6.095, -2.896, -8.844], [-6.057, -8.703, -8.843], [-3.058, -2.894, -8.823], [-3.017, -8.708, -8.81], [-1.532, -2.864, -7.806], [-4.582, -2.863, -7.803], [-4.546, -8.669, -7.802], [-7.567, -8.671, -7.799], [-0.003, -0.045, -7.063], [-6.074, -5.853, -7.056], [-3.043, -0.049, -7.062], [-3.033, -5.858, -7.052], [-1.523, -1.246, -6.965], [-4.553, -7.054, -6.956], [-4.565, -1.248, -6.957], [-7.586, -7.057, -6.949], [-4.564, -4.463, -6.868], [-4.555, -10.272, -6.871], [-1.521, -4.461, -6.866], [-7.587, -10.273, -6.867], [-3.039, -11.457, -5.047], [-6.076, -11.458, -5.046], [-6.076, -5.648, -5.043], [-3.038, -5.649, -5.046], [-3.038, -8.846, -4.931], [-6.076, -8.846, -4.931], [-6.076, -3.038, -4.931], [-3.038, -3.038, -4.931], [-7.596, -10.055, -4.864], [-4.557, -10.055, -4.864], [-4.557, -4.247, -4.864], [-1.519, -4.247, -4.864], [-6.076, -1.428, -4.054], [-3.038, -1.428, -4.054], [-6.076, -7.236, -4.054], [-3.038, -7.236, -4.054], [-4.557, -1.385, -3.02], [-1.519, -1.385, -3.02], [-4.557, -7.193, -3.02], [-7.596, -7.193, -3.02], [-7.596, -10.19, -2.931], [-4.557, -10.19, -2.931], [-4.557, -4.382, -2.931], [-1.519, -4.382, -2.931], [-6.076, -10.147, -1.897], [-3.038, -10.147, -1.897], [-3.038, -4.339, -1.897], [-6.076, -4.339, -1.897], [-4.557, -1.52, -1.087], [-1.519, -1.52, -1.087], [-4.557, -7.328, -1.087], [-7.596, -7.328, -1.087], [-3.038, -2.729, -1.02], [-6.076, -2.729, -1.02], [-3.038, -8.537, -1.02], [-6.076, -8.537, -1.02], [-3.038, -0.118, -0.913], [-6.076, -0.118, -0.913], [-3.038, -5.926, -0.913], [-6.076, -5.926, -0.913], [-4.557, -1.303, 0.913], [-1.519, -1.303, 0.913], [-4.557, -7.111, 0.913], [-7.596, -7.111, 0.913], [-7.596, -10.308, 1.02], [-4.557, -10.308, 1.02], [-4.557, -4.5, 1.02], [-1.519, -4.5, 1.02], [-6.076, -11.517, 1.087], [-3.038, -11.517, 1.087], [-3.038, -5.709, 1.087], [-6.076, -5.709, 1.087], [-4.557, -2.89, 1.897], [-1.519, -2.89, 1.897], [-4.557, -8.698, 1.897], [-7.596, -8.698, 1.897], [-3.038, -2.847, 2.931], [-6.076, -2.847, 2.931], [-3.038, -8.655, 2.931], [-6.076, -8.655, 2.931], [-3.038, -0.036, 3.02], [-6.076, -0.036, 3.02], [-3.038, -5.844, 3.02], [-6.076, -5.844, 3.02], [-4.557, -11.61, 4.054], [-7.596, -11.61, 4.054], [-1.519, -5.802, 4.054], [-4.557, -5.802, 4.054], [-3.038, -2.982, 4.864], [-6.076, -2.982, 4.864], [-3.038, -8.79, 4.864], [-6.076, -8.79, 4.864], [-1.519, -4.192, 4.931], [-4.557, -4.192, 4.931], [-7.596, -10.0, 4.931], [-4.557, -10.0, 4.931], [-1.52, -1.58, 5.044], [-4.558, -1.58, 5.047], [-7.595, -7.388, 5.048], [-4.558, -7.387, 5.048], [-3.046, -8.573, 6.869], [-3.031, -2.767, 6.869], [-6.074, -2.768, 6.866], [-6.078, -8.574, 6.872], [-6.087, -0.173, 6.952], [-3.031, -5.982, 6.959], [-3.043, -0.176, 6.957], [-6.073, -5.984, 6.966], [-4.564, -1.371, 7.052], [-4.554, -7.18, 7.062], [-1.523, -1.376, 7.055], [-7.594, -7.185, 7.063], [-3.064, -10.174, 7.801], [-6.084, -10.176, 7.803], [-3.012, -4.366, 7.803], [-6.061, -4.365, 7.806], [-7.614, -10.139, 8.812], [-4.535, -4.337, 8.823], [-4.574, -10.144, 8.844], [-1.498, -4.335, 8.844], [-4.565, -1.493, 9.003], [-4.551, -7.292, 9.025], [-7.602, -7.286, 9.027], [-1.515, -1.484, 9.016], [-3.044, -1.476, 10.048], [-6.076, -7.279, 10.066], [-6.072, -1.46, 10.067], [-3.039, -7.273, 10.09], [-7.625, -10.172, 10.701], [-4.516, -4.363, 10.716], [-1.493, -4.367, 10.758], [-4.596, -10.19, 10.762], [-6.128, -11.451, 10.93], [-6.035, -5.632, 10.956], [-3.05, -11.44, 10.962], [-3.06, -8.912, 10.988], [-6.118, -8.907, 10.987], [-6.038, -3.088, 10.985], [-3.015, -5.628, 10.978], [-3.012, -3.096, 10.975], [-4.83, -10.325, 13.54], [-6.82, -4.29, 13.542], [-4.643, -3.674, 13.885], [-2.762, -9.559, 13.988], [-5.149, -1.566, 14.377], [-3.634, -7.568, 14.418], [-5.673, -8.412, 14.44], [-1.116, -2.222, 14.634], [-2.305, -0.227, 15.167], [-7.083, -5.745, 15.147], [-4.213, -4.491, 15.938], [-8.683, -10.326, 16.05], [-4.274, -0.632, 16.479], [-2.866, -6.439, 16.412], [-1.087, -3.117, 16.664], [-5.664, -9.019, 16.583], [-7.831, -8.526, 16.981], [-3.303, -2.726, 16.962], [-4.643, -11.112, 17.225], [-6.189, -5.267, 17.17], [-4.876, -7.228, 17.626], [-6.328, -1.385, 17.731], [-2.141, -5.505, 18.425], [-6.648, -11.314, 18.489], [-5.282, -4.213, 19.121], [-3.766, -10.028, 19.108], [-7.703, -9.372, 19.044], [-3.156, -3.574, 19.035], [-4.822, -8.086, 19.671], [-6.295, -2.281, 19.737], [-2.109, -6.4, 20.431], [-3.556, -0.553, 20.534], [-2.248, -2.52, 20.989], [-6.824, -8.289, 20.929], [-5.133, -5.059, 21.199], [-3.635, -10.872, 21.173], [-5.801, -10.379, 21.574], [-1.272, -4.668, 21.495], [-5.565, -1.346, 21.746], [-4.165, -7.155, 21.682]]}, "structure_relaxed_in_r2scan": {"lattice_angstrom": [[-6.077, 0.0, 0.0], [-3.038, -11.616, 0.0], [-0.887, -0.621, 38.245]], "species": ["P", "P", "P", "P", "P", "P", "P", "P", "P", "P", "P", "P", "O", "O", "O", "O", "O", "O", "O", "O", "Ga", "Ga", "Ga", "Ga", "Ga", "Ga", "Ga", "Ga", "O", "O", "O", "O", "O", "O", "O", "O", "Ga", "Ga", "Ga", "Ga", "Ga", "Ga", "Ga", "Ga", "O", "O", "O", "O", "O", "O", "O", "O", "O", "O", "O", "O", "O", "O", "O", "O", "Ga", "Ga", "Ga", "Ga", "Ga", "Ga", "Ga", "Ga", "O", "O", "O", "O", "O", "O", "O", "O", "Ga", "Ga", "Ga", "Ga", "Ga", "Ga", "Ga", "Ga", "O", "O", "O", "O", "O", "O", "O", "O", "O", "O", "O", "O", "O", "O", "O", "O", "Ga", "Ga", "Ga", "Ga", "Ga", "Ga", "Ga", "Ga", "O", "O", "O", "O", "O", "O", "O", "O", "Ga", "Ga", "Ga", "Ga", "Ga", "Ga", "Ga", "Ga", "O", "O", "O", "O", "O", "O", "O", "O", "O", "O", "O", "O", "O", "O", "O", "O", "Ga", "Ga", "Ga", "Ga", "Ga", "Ga", "Ga", "Ga", "O", "O", "O", "O", "O", "O", "O", "O", "Ga", "Ga", "Ga", "Ga", "Ga", "Ga", "Ga", "Ga", "O", "O", "O", "O", "O", "O", "O", "O", "P", "P", "P", "P", "P", "P", "P", "P", "P", "P", "P", "P", "V", "V", "P", "P", "P", "P", "V", "V", "P", "P", "P", "P", "P", "P", "P", "P", "P", "P", "P", "P", "V", "V", "P", "P", "P", "P", "V", "V"], "cartesian_positions_angstrom": [[-7.961, -8.429, -16.146], [-3.336, -2.696, -15.998], [-0.454, -1.59, -15.212], [-5.325, -6.915, -15.189], [-6.582, -5.04, -14.761], [-4.961, -10.283, -14.473], [-7.011, -11.123, -14.602], [-2.529, -5.692, -14.419], [-7.917, -9.168, -14.051], [-2.972, -3.527, -13.939], [-0.768, -3.063, -13.592], [-5.866, -8.438, -13.546], [-4.581, -4.137, -10.959], [-1.559, -4.143, -10.958], [-4.578, -1.61, -10.961], [-7.577, -9.942, -10.984], [-4.515, -9.941, -10.972], [-7.579, -7.408, -10.948], [-1.556, -1.606, -10.955], [-4.497, -7.402, -10.913], [-6.035, -8.663, -10.77], [-6.101, -2.873, -10.745], [-3.076, -2.871, -10.705], [-3.003, -8.677, -10.697], [-7.596, -11.577, -10.082], [-1.521, -5.775, -10.056], [-4.558, -11.573, -10.071], [-4.548, -5.761, -10.046], [-3.036, -11.566, -9.018], [-6.076, -5.75, -9.005], [-6.081, -11.562, -9.019], [-3.03, -5.744, -8.99], [-6.095, -2.893, -8.834], [-6.053, -8.704, -8.847], [-3.059, -2.891, -8.812], [-3.013, -8.711, -8.807], [-1.533, -2.863, -7.802], [-4.583, -2.861, -7.799], [-4.544, -8.669, -7.808], [-7.561, -8.67, -7.805], [-0.004, -0.042, -7.06], [-6.07, -5.854, -7.052], [-3.042, -0.047, -7.06], [-3.031, -5.86, -7.048], [-1.523, -1.245, -6.956], [-4.552, -7.058, -6.948], [-4.566, -1.244, -6.954], [-7.582, -7.057, -6.948], [-4.563, -4.464, -6.862], [-4.555, -10.272, -6.868], [-1.519, -4.464, -6.862], [-7.586, -10.273, -6.867], [-3.039, -11.453, -5.04], [-6.076, -11.455, -5.04], [-6.076, -5.646, -5.037], [-3.038, -5.647, -5.04], [-3.038, -8.846, -4.931], [-6.076, -8.846, -4.931], [-6.076, -3.038, -4.931], [-3.038, -3.038, -4.931], [-7.596, -10.055, -4.864], [-4.557, -10.055, -4.864], [-4.557, -4.247, -4.864], [-1.519, -4.247, -4.864], [-6.076, -1.428, -4.054], [-3.038, -1.428, -4.054], [-6.076, -7.236, -4.054], [-3.038, -7.236, -4.054], [-4.557, -1.385, -3.02], [-1.519, -1.385, -3.02], [-4.557, -7.193, -3.02], [-7.596, -7.193, -3.02], [-7.596, -10.19, -2.931], [-4.557, -10.19, -2.931], [-4.557, -4.382, -2.931], [-1.519, -4.382, -2.931], [-6.076, -10.147, -1.897], [-3.038, -10.147, -1.897], [-3.038, -4.339, -1.897], [-6.076, -4.339, -1.897], [-4.557, -1.52, -1.087], [-1.519, -1.52, -1.087], [-4.557, -7.328, -1.087], [-7.596, -7.328, -1.087], [-3.038, -2.729, -1.02], [-6.076, -2.729, -1.02], [-3.038, -8.537, -1.02], [-6.076, -8.537, -1.02], [-3.038, -0.118, -0.913], [-6.076, -0.118, -0.913], [-3.038, -5.926, -0.913], [-6.076, -5.926, -0.913], [-4.557, -1.303, 0.913], [-1.519, -1.303, 0.913], [-4.557, -7.111, 0.913], [-7.596, -7.111, 0.913], [-7.596, -10.308, 1.02], [-4.557, -10.308, 1.02], [-4.557, -4.5, 1.02], [-1.519, -4.5, 1.02], [-6.076, -11.517, 1.087], [-3.038, -11.517, 1.087], [-3.038, -5.709, 1.087], [-6.076, -5.709, 1.087], [-4.557, -2.89, 1.897], [-1.519, -2.89, 1.897], [-4.557, -8.698, 1.897], [-7.596, -8.698, 1.897], [-3.038, -2.847, 2.931], [-6.076, -2.847, 2.931], [-3.038, -8.655, 2.931], [-6.076, -8.655, 2.931], [-3.038, -0.036, 3.02], [-6.076, -0.036, 3.02], [-3.038, -5.844, 3.02], [-6.076, -5.844, 3.02], [-4.557, -11.61, 4.054], [-7.596, -11.61, 4.054], [-1.519, -5.802, 4.054], [-4.557, -5.802, 4.054], [-3.038, -2.982, 4.864], [-6.076, -2.982, 4.864], [-3.038, -8.79, 4.864], [-6.076, -8.79, 4.864], [-1.519, -4.192, 4.931], [-4.557, -4.192, 4.931], [-7.596, -10.0, 4.931], [-4.557, -10.0, 4.931], [-1.519, -1.584, 5.034], [-4.557, -1.583, 5.037], [-7.594, -7.392, 5.04], [-4.557, -7.391, 5.039], [-3.048, -8.569, 6.866], [-3.032, -2.762, 6.862], [-6.076, -2.761, 6.861], [-6.079, -8.569, 6.868], [-6.089, -0.168, 6.946], [-3.029, -5.982, 6.951], [-3.043, -0.168, 6.948], [-6.071, -5.981, 6.954], [-4.563, -1.366, 7.044], [-4.553, -7.18, 7.058], [-1.524, -1.372, 7.048], [-7.591, -7.184, 7.059], [-3.072, -10.172, 7.804], [-6.088, -10.173, 7.808], [-3.012, -4.366, 7.797], [-6.062, -4.364, 7.8], [-7.62, -10.131, 8.805], [-4.535, -4.334, 8.81], [-4.58, -10.138, 8.848], [-1.498, -4.332, 8.831], [-4.562, -1.48, 8.984], [-4.552, -7.278, 9.017], [-7.597, -7.274, 9.016], [-1.519, -1.473, 9.0], [-3.046, -1.462, 10.042], [-6.075, -7.266, 10.069], [-6.072, -1.448, 10.048], [-3.036, -7.264, 10.08], [-7.629, -10.163, 10.695], [-4.516, -4.354, 10.701], [-1.493, -4.351, 10.741], [-4.598, -10.176, 10.771], [-6.136, -11.439, 10.912], [-6.038, -5.618, 10.952], [-3.054, -11.432, 10.942], [-3.055, -8.9, 10.981], [-6.12, -8.898, 10.969], [-6.033, -3.08, 10.948], [-3.015, -5.615, 10.959], [-3.013, -3.086, 10.954], [-4.745, -10.378, 13.537], [-6.816, -4.146, 13.576], [-4.61, -3.683, 13.918], [-2.693, -9.646, 14.03], [-5.045, -1.517, 14.398], [-3.605, -7.694, 14.579], [-5.656, -8.531, 14.452], [-0.994, -2.164, 14.742], [-2.257, -0.29, 15.171], [-7.128, -5.618, 15.195], [-4.246, -4.508, 15.979], [-8.738, -10.39, 16.126], [-4.164, -0.635, 16.508], [-2.85, -6.452, 16.414], [-1.054, -3.095, 16.742], [-5.692, -9.036, 16.61], [-7.844, -8.572, 17.015], [-3.279, -2.757, 17.007], [-4.71, -11.137, 17.262], [-6.212, -5.284, 17.201], [-4.853, -7.253, 17.631], [-6.253, -1.352, 17.755], [-2.148, -5.555, 18.478], [-6.667, -11.32, 18.566], [-5.301, -4.208, 19.159], [-3.793, -10.051, 19.146], [-7.717, -9.388, 19.081], [-3.169, -3.614, 19.067], [-4.842, -8.118, 19.661], [-6.322, -2.268, 19.747], [-2.216, -6.47, 20.471], [-3.618, -0.571, 20.595], [-2.259, -2.539, 21.026], [-6.801, -8.301, 20.964], [-5.19, -5.066, 21.218], [-3.666, -10.869, 21.211], [-5.817, -10.403, 21.615], [-1.339, -4.727, 21.485], [-5.62, -1.373, 21.812], [-4.303, -7.188, 21.719]]}}], "notes_on_the_results": {"notes": ["at electron barriers under 0.31 eV the Fermi level is inside r²SCAN's own conduction band, whose electrons may hold the barrier up", "the search could add or remove atoms at the chemical potentials given, as if from a reservoir, and the interface energy includes what that gained; had the two crystals been their only source, with pure elements left over, the same cells would give 1.72 J/m², or less if those elements reacted in turn", "the valence edge is the highest level on the k-mesh, without spin–orbit coupling, so the gap and the hole barrier may be a little over this method's converged values"]}, "run_times": ["structure search with the learned potential PET-MAD, 6 runs (212 to 232 atoms): 910 to 1,475 s each on 16 vCPUs (AMD EPYC).", "r²SCAN relaxation, 4 runs (212 to 227 atoms): 310 to 880 s each on 16 vCPUs (Intel Xeon).", "r²SCAN single point (226 atoms): 1,053 s on 16 vCPUs (Intel Xeon).", "r²SCAN single point, 3 runs (212 to 227 atoms): 172 to 385 s each on 16 vCPUs (Intel Xeon)."]}